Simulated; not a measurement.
{"formula": "La2Rh2Zn", "space_group": "Immm", "property": "optical response and colour of a metal", "method": {"name": "r²SCAN", "program": "dft", "known_error": "In our tests on 21 metals, its reflectance near 633 nm missed the measured one by 4 percentage points in the median, but by 19 to 28 in copper, TiN and AuAl₂, and in an earlier test by 38 in VN."}, "notes": ["The spectrum is that of independent particles, without local fields or spin–orbit coupling. The free electrons' damping isn't calculated, but taken as 0.1 eV. The transitions between bands are smeared by 0.1 eV, and their lifetimes, which would smooth peaks and dips, are left out.", "A reflectance is a flat surface's at normal incidence, and the colour is that of its mirror reflection in daylight. They and ε are means over polarisations. The film is free-standing and has that mean ε, and the sunlight is AM1.5G. The sphere is far smaller than the wavelength, and a value for a range is a mean over photon energy. The dip is the lowest clear local minimum from 390 to 750 nm, and its place is only rough.", "r²SCAN misplaces the f levels of La, so the transitions from or to them are unreliable.", "The lowest plasmon is taken as the first energy at which ε₁ rises through zero with an ε₂ under 2, or under 5 if that zero is sharp. The strongest peak of energy loss can lie far higher. Over 8 eV ε₁ often grazes zero, so the plasmon can be many eV wide, and another zero could have counted. Its energy hasn't been tested against measurement."], "caution": "The crystal's structure or ground state is in some doubt; see the notes after the results.", "values": {"unscreened_plasma_energy_of_free_electrons_eV": 4.13, "least_unscreened_plasma_energy_over_polarisations_eV": 3.67, "polarisation_of_plasmon_and_onset": "along a", "lowest_plasmon_eV": 10.73, "interband_onset_eV": null, "reflectance_percent": {"450 nm": 46, "550 nm": 47, "633 nm": 47, "650 nm": 48}, "permittivity_at_633_nm": {"ε1": 3.7, "ε2": 15}, "dip_in_reflectance": {"wavelength_nm": 470, "reflectance_percent": 46}, "interband_ε2": {"0.5 eV": 33, "0.75 eV": 32, "1 eV": 24, "1.25 eV": 21, "1.5 eV": 20, "2 eV": 15, "3 eV": 19, "5 eV": 6.8}, "colour_CIELAB": {"L*": 74, "a*": -1, "b*": 0, "C*": 1}, "sunlight_absorbed_by_an_opaque_piece_percent": 46, "daylight_through_a_10_nm_film_percent": 27, "width_of_hyperbolic_range_eV": 0.0, "absorption_of_a_small_sphere_in_water_um2_per_um3": {"400 to 700 nm": 13, "700 to 1350 nm": 6.0}, "mean_interband_ε2_from_800_to_2500_nm": 26}, "structure": {"cell": {"a": 4.346, "b": 5.956, "c": 8.462}, "sites": [["La", "4i", 0, 0, 0.3022], ["Rh", "4g", 0, 0.248, 0], ["Zn", "2b", 0, 0.5, 0.5]], "relaxed_in": "r²SCAN", "starting_structure": "a guess, made by putting other elements into a structure that a learned potential had relaxed, and scaling its cell"}, "ground_state": {"method": "r²SCAN", "program": "dft", "energy_above_hull_meV_per_atom": 30, "magnetic_order": "none"}, "notes_on_the_results": {"notes": ["The free electrons' plasma energy is 4.13 eV (4.8 along a, 3.8 along b and 3.7 along c). The plasmon is given for light polarised along a, where the crystal conducts best. That polarisation's ε₁ first rises through zero at 1.98 eV, but with an ε₂ of 13 that is too damped to count as a plasmon. The lowest zero that is sharp, or has little loss, is the plasmon at 10.73 eV.", "Up to 8 eV, the mean ε₂ of the transitions between bands has a local peak of 20 at 3.1 eV. For light polarised along a, the ε₂ of the transitions between bands is already over 1 at 0.3 eV, the lowest energy that is looked at, so no onset is given. A clear window, in which it stays under 1 just above the plasmon, is looked for only where the plasmon lies under 5 eV.", "At 633 nm, by axis, ε is −0.59 + 13i along a, 2.6 + 17i along b and 9.0 + 16i along c. Depending on the polarisation, it reflects 48% along a, 48% along b and 45% along c, a contrast of 3 points.", "The absorption of a small sphere of it in water has no strong, clear peak between 0.5 and 5 eV, but rises to 81 μm² per μm³ by 5 eV. The sphere's plasmon needs ε₁ near −3.5 and a small ε₂.", "From 0.82 eV to 1.98 eV, ε₁ is negative for one polarisation and positive for another, and that is the widest of several such stretches. But to count as hyperbolic it has to be larger in size than ε₂ in both, and no such range is 0.05 eV wide. Within that stretch it comes nearest at 1.72 eV, where ε is −5.4 + 17i along a, 0.78 + 21i along b and 7.2 + 19i along c.", "The remaining notes are on the crystal's structure and ground state.", "Learned potentials relaxed some other structures of this formula and put them higher, and DFT didn't calculate them, so one may still be lower."]}, "run_times": {"this_property": ["r²SCAN single point with independent-particle optics (5 atoms, 576 k-points, 288-point k-mesh for the optics, 101 bands, k·p interpolation between the k-points): 66 s on 4 vCPUs (AMD EPYC)."]}}